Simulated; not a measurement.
{"formula": "Ca2Y3NpN6", "space_group": "C2/m", "property": "relaxed structure and formation energy", "method": {"name": "r²SCAN", "program": "dft", "known_error": "On compounds of Pa to Cm in our tests, with or without rVV10, it missed over 50 measured formation enthalpies by 0.07 to 0.08 eV per atom and 147 volumes by 2.2% on average."}, "notes": ["A learned potential took the relaxation's first steps, and DFT finished it. No distortion of lower symmetry was looked for, except any that an order of spins or orbitals brings, so the crystal may be unstable against one.", "The values with spin–orbit coupling rest on a further run, with no atom moved and the spins started along c. All the others leave it out. With Pa to Cm we haven't tested the coupling's effect on the formation energy against measurement, and it can differ much between functionals and between programs.", "The hull is built from a list of measured and predicted phases of these elements, in the same method. Most of those were relaxed by a learned potential and then loosely by DFT, which in a few left the potential's cell as it was.", "In our tests the cohesive energies of 22 transition metals missed by 0.4 eV per atom on average, and a compound carries its elements' errors in proportion.", "In our tests the cohesive energies of Th to Cm missed by up to 1 eV per atom.", "A label such as Y1 counts that element's sites, in the structure's order.", "The formation energy is relative to fcc Ca, hcp Y (ferromagnetic in r²SCAN, unlike the real metal; the moments lower that metal by about 40 meV per Y atom), α-Np and N₂ molecules.", "Our list of phases has no other structure of this formula, so none was compared.", "A partly filled 5f shell has several states in r²SCAN, and a calculation can end in one that is up to 0.1 eV per atom above the lowest, with another gap and another ranking of the magnetic orders.", "The moments on neptunium are the spins alone, without the orbital moment, which opposes the spin and is usually as large or larger. The real moments on neptunium, and their order, may be quite different, or they may vanish.", "Neptunium has no stable isotope, so this crystal is radioactive.", "With spin–orbit coupling a gap in r²SCAN is usually too narrow, so it needn't be nearer the real one than the gap without.", "r²SCAN can choose the wrong magnetic order, or give one to a crystal that really has none."], "caution": "Some of these results are doubtful; see the notes after them.", "structure": {"cell": {"a": 5.993, "b": 10.427, "c": 5.972, "beta": 108.95}, "sites": [["Ca", "4g", 0, 0.1681, 0], ["Y", "2c", 0, 0, 0.5], ["Y", "4h", 0, 0.3286, 0.5], ["Np", "2b", 0, 0.5, 0], ["N", "4i", 0.2869, 0, 0.2337], ["N", "8j", 0.2456, 0.3442, 0.2605]], "relaxed_in": "r²SCAN", "before_relaxation": {"source": "a calculated one from the Alexandria database", "space_group": "C2/m", "cell": {"a": 6.025, "b": 10.426, "c": 5.989, "beta": 109.52}, "sites": [["Ca", "4g", 0, 0.1669, 0], ["Y", "2c", 0, 0, 0.5], ["Y", "4h", 0, 0.3314, 0.5], ["Np", "2b", 0, 0.5, 0], ["N", "4i", 0.2838, 0, 0.2373], ["N", "8j", 0.2367, 0.3477, 0.2517]]}}, "values": {"formation_energy_eV_per_atom": -1.697, "energy_above_hull_meV_per_atom": 20, "cohesive_energy_eV_per_atom": 5.83, "band_gap_eV": 0.57, "gap_is_direct": false, "least_direct_gap_eV": 0.74, "density_g_per_cm3": 6.28, "volume_Å3_per_atom": 14.71, "magnetic_order": "antiferromagnetic", "kind_of_order_is_decided_in_this_method": false, "net_moment_μB_per_formula_unit": 0.0, "formation_energy_with_spin_orbit_eV_per_atom": -1.708, "band_gap_with_spin_orbit_eV": 0.43, "dimensions_of_bonding": 3, "is_polar": false, "nearest_neighbours_Å": {"Np–N": 2.18, "Y–N": 2.37, "Ca–N": 2.51}, "neighbours": {"Ca": "6 N (2 at 2.51, 2 at 2.53 and 2 at 2.54 Å) [CaN₆ octahedron, angles 82 to 94°]", "Y1": "6 N (4 at 2.37 and 2 at 2.69 Å), 6 Y (2 at 3.43 and 4 at 3.49 Å), 4 Ca at 3.46 Å and 2 Np at 3.48 Å [YN₆ octahedron, uneven bonds, angles 87 to 93°]", "Y2": "6 N (2 at 2.37, 2 at 2.46 and 2 at 2.49 Å), 6 Y at 3.42 to 3.57 Å, 4 Ca (2 at 3.42 and 2 at 3.48 Å) and 2 Np at 3.48 Å [YN₆ octahedron, angles 82 to 95°]", "Np": "6 N (2 at 2.18 and 4 at 2.40 Å), 6 Ca (2 at 3.46 and 4 at 3.47 Å) and 6 Y at 3.48 Å [NpN₆ octahedron, uneven bonds, angles 85 to 95°]", "N1": "1 Np at 2.18 Å, 3 Y (2 at 2.46 and 1 at 2.69 Å) and 2 Ca at 2.53 Å", "N2": "3 Y (2 at 2.37 and 1 at 2.49 Å), 1 Np at 2.40 Å and 2 Ca at 2.51 and 2.54 Å"}, "shortest_distances_of_other_pairs_Å": {"Ca–Ca": 3.45}, "lowest_mixture_of_other_formulas": [{"formula": "Ca3Y2NpN6", "space_group": "C2/m", "share_of_atoms": 0.5, "formation_energy_eV_per_atom": -1.62, "structure_is_from": "Alexandria"}, {"formula": "YN", "space_group": "Fm-3m", "share_of_atoms": 0.333, "formation_energy_eV_per_atom": -1.959, "structure_is_from": "the Materials Project"}, {"formula": "CaNpN2", "space_group": "R-3m", "share_of_atoms": 0.167, "formation_energy_eV_per_atom": -1.523, "structure_is_from": "OQMD"}], "energy_above_that_mixture_meV_per_atom": 20}, "notes_on_the_results": {"notes": ["Through its 6 N, Ca shares edges with 3 Ca, 6 Y and 3 Np, and corners with 6 Y. Through its 6 N, each Y shares edges with 4 Ca, 6 Y and 2 Np, and corners with 4 Ca and 2 Np. Through its 6 N, Np shares edges with 6 Ca and 6 Y, and corners with 6 Y.", "The magnetic order is undecided, since the lowest states are too close to rank with confidence.", "The magnetic order is in doubt, since the runs that ranked the orders may have filled the orbitals differently.", "Its gap is called direct or indirect in the zone of the magnetic cell, which is twice as large as the crystal's primitive cell and folds its bands. r²SCAN puts the filled 5f levels of neptunium too high and the empty ones too low, so the real gap may be much wider than r²SCAN's.", "Spin–orbit coupling changes the gap by at most a third, and on average narrows the direct gaps by under a third of the least one, so the bands are taken not to be inverted by it.", "A run with spin–orbit coupling can settle in several states, so it was started both afresh and from the saved density of a run without the coupling. The start from the density gives the values with the coupling, since it ended 33 meV per Np atom below the fresh start, which had a gap of 0.43 eV. These starts can't rule out a still lower state. Each run that read the density was on the DFT code, and its time includes a repeat of the run that saved it."]}, "run_times": {"relaxation_and_ground_state": ["The learned potential PET-OMat, first guess at the structure, which DFT may not use (12 atoms): 9 s on 4 vCPUs (AMD EPYC).", "r²SCAN single point, 5 runs (12 atoms): from 16 s (80 k-points, light settings) to 95 s (4×4×4 k-mesh, spin-polarised) on 4 vCPUs (Intel Xeon), summing to 4.0 min.", "r²SCAN single point, 17 runs (spin-polarised): from 25 s (24 atoms, 40 k-points, light settings) to 4.7 min (24 atoms, 120 k-points) on 16 vCPUs, summing to 25 min.", "r²SCAN relaxation, 3 runs (spin-polarised): from 1.9 min to 5.2 min (both of those: 24 atoms, 60 k-points, 2 steps) on 16 vCPUs (Intel Xeon), summing to 11 min.", "r²SCAN single point with band energies, 4 runs (24 atoms, spin-polarised): from 43 s (40 k-points, bands at 12 k-points) to 2.1 min (120 k-points, bands at 118 k-points) on 16 vCPUs (Intel Xeon), summing to 5.8 min.", "r²SCAN+SOC single point with band energies, 4 runs (24 atoms, 40 k-points): from 9.4 min (bands at 12 k-points) to 20 min (with a search for the band edges over many further k-points) on 16 vCPUs (Intel Xeon), summing to 54 min.", "Together these used 26 vCPU-hours."]}}